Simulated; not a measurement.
{"fragment": "AlCpCl", "formula": "AlC5H5Cl", "abbreviations": {"Cp": "cyclopentadienyl, C5H5"}, "face": "Al₃Ti(110)", "about": "Part of a network of reactions for the thermal atomic layer deposition of Al3Ti on itself. The slab was cut from the crystal at rev-vdW-DF2's lattice (a = 3.833, c = 8.610 Å), and is 8.1 Å thick, with its lowest 57% of atoms held and Al outermost. In rev-vdW-DF2 it had the lowest surface energy of 23 endings of 9 low-index faces that aren't polar, each in its smallest cell, at chemical potentials midway between those of the film's equilibria with its two neighbouring solids. In rev-vdW-DF2's tests of this slab with Cl, CO and an adatom, a finer k-mesh than the energies' moved an energy of adsorption by up to 0.03 eV (1.9%), a wider cell (where the site was the same) by 0.007 eV (0.5%), and more held layers by 0.07 eV (4.5%), where the percentages are of those energies' mean size.", "method": "Plane-wave PAW DFT. rev-vdW-DF2 made the structures and vibrations, from starts that learned potentials proposed, and r²SCAN+rVV10, optB88-vdW and RPBE are single points on those structures. optB88-vdW is close kin to rev-vdW-DF2, so their agreement shows little, and RPBE has no dispersion, so it binds large fragments too weakly. A star marks what is adsorbed. Each fragment is alone in its cell on a clean face, where a film that grows is crowded and rough. Energies are electronic, with no zero-point energy unless they say so. The slab is Al66Ti18, with its lowest 48 atoms held, in a cell of 1.40 nm² by 25 Å, with a dipole correction. Its k-mesh is 2×2 shifted for structures and 3×3 shifted for energies, which are extrapolated from a Gaussian smearing of 0.2 eV. Each energy had a search for lower electronic states. rev-vdW-DF2's also tested for a magnet, and the other methods have spin only where it found one. Free molecules and solids were relaxed in rev-vdW-DF2 too, in cells and meshes of their own, and each method has one cutoff for them and the slab. Atoms count as bonded within 1.22 times the sum of their covalent radii plus 0.1 Å, and hollows of different stacking aren't told apart. Wavenumbers are with the slab held still, so by the reduced mass the stretch of a bond to one of its atoms is too low, by up to about half where that atom is much the lighter.", "search": "The learned potential PET-MAD relaxed 112 starts, which were made by docking it at random sites. It then tried 96 changes to the lowest. Another learned potential relaxed 144 more starts. DFT relaxed 5 of the proposed structures.", "known_errors": ["Against 9 binding energies of H, O and small molecules on Ru, Rh and Ir, derived from measurements, the mean absolute error was 0.33 eV (29% of the mean size) in rev-vdW-DF2, 0.49 (43%) in r²SCAN+rVV10, 0.33 (29%) in optB88-vdW and 0.29 (25%) in RPBE. In rev-vdW-DF2, all of them were too strong. RPBE's error is mostly that of NH₃ and two alkanes, which it binds too weakly or not at all. In rev-vdW-DF2, 7 differences between them of over 0.2 eV (0.61 on average) were 25% off, and 100% had the right sign. So rev-vdW-DF2 missed our pass mark (0.2 eV and 25%, with differences under 50% off and 85% right in sign). Trends between faces are barely tested. No measured case had a halogen, a precursor or a large ligand, or was on Mo or a compound.", "In all 26 whole reactions that were checked against tabulated enthalpies (of metal halides, carbonyls and RuO₄), all four methods put the way from the gaseous precursor to the film too far uphill, by a mean 1.6 to 1.9 eV a molecule (47% to 57% of the mean size). Their spread doesn't show this error, and how it's shared among the steps is unknown.", "A random 75 early fragments were searched again, about three times as hard and from another seed. In rev-vdW-DF2 that found a state over 0.1 eV lower (3% of a mean formation energy) in 6 of them, by at most 0.8 eV. The larger ones among them had had about 50 to 65 starts on PET-MAD, where later ones have 112."], "first_starts_that_became_something_else_on_PET-MAD": {"Al(Cp)* + Cl*": 11, "Al(cyclo[CCHCHCHCH])Cl* + H*": 1}, "formation_energy_eV": {"reaction": "Al(solid) + 5 CH4(g) + HCl(g) → AlCpCl* + 8 H2(g)", "rev-vdW-DF2": 3.08, "r²SCAN+rVV10": 3.75, "optB88-vdW": 2.94, "RPBE": 4.72, "range": "1.78 eV, 49% of their mean size (0.81 eV without RPBE)", "signs": "agree"}, "in_rev-vdW-DF2": {"bonded": "Al to 4 Al and 1 Ti; Cl to 1 Al", "bonds_to_the_slab_Å": {"Al1–Ti(s)": [2.58], "Al1–Al(s)": [2.83, 2.91, 2.92, 3.04], "Cl12–Al(s)": [2.44]}, "own_bonds_Å": {"C2–C4": 1.43, "Al1–C6": 2.49, "C4–C6": 1.4, "Al1–C8": 2.14, "C6–C8": 1.45, "C2–C10": 1.41, "C8–C10": 1.44, "Al1–Cl12": 2.36}, "bader_charge_e": -0.75, "bader_charges_e": {"Al1": 0.84, "C2": -0.18, "C4": -0.1, "C6": -0.15, "C8": -0.44, "C10": -0.11, "Cl12": -0.88}, "work_function_eV": {"clean": 4.3, "with_it": 4.05}, "d_band_centre_of_the_bonded_atoms_when_clean_eV": 1.23, "largest_move_of_a_slab_atom_Å": 0.13, "wavenumbers_cm-1": "46 55 73 86 124 136 149 169 190 203 302 383 583 594 738 763 771 818 822 852 875 981 999 1049 1053 1100 1238 1324 1358 1400 1437 3092 3100 3115 3126 3131", "poses_and_their_eV_above_it_on_the_structures_mesh": [["Al to 4 Al and 1 Ti; Cl to 1 Al", 0.0], ["Al to 5 Al; Cl to 1 Al", 0.86]], "structure_Å": "Al1 0.00 0.00 1.35; C2 -1.09 3.01 2.48; H3 -1.62 3.92 2.20; C4 0.31 2.89 2.72; H5 1.04 3.70 2.61; C6 0.58 1.60 3.17; H7 1.55 1.21 3.49; C8 -0.67 0.86 3.19; H9 -0.84 -0.05 3.77; C10 -1.70 1.77 2.78; H11 -2.76 1.55 2.76; Cl12 1.24 -1.68 2.45; Ti(s) -0.14 0.10 -1.23; Al(s) -1.52 -2.07 -0.03; Al(s) 1.25 2.26 0.00; Al(s) 1.30 -2.16 0.05; Al(s) -1.54 2.28 0.04"}, "run_times": ["a search for a fragment's poses with the learned potential PET-MAD (96 atoms): 726 s on 16 vCPUs (AMD EPYC).", "relaxations with a learned potential, and not DFT (96 atoms): 31 s on one shared H100.", "rev-vdW-DF2 relaxation of a slab, 6 runs (84 to 96 atoms): 22 to 248 s each on 16 vCPUs (AMD EPYC, Intel Xeon).", "rev-vdW-DF2 single point on a slab, with a search for lower electronic states, 3 runs (84 to 96 atoms): 16 to 440 s each on 16 vCPUs (AMD EPYC, Intel Xeon).", "r²SCAN+rVV10 single point on a slab, with a search for lower electronic states, 2 runs (84 to 96 atoms): 87 to 578 s each on 16 vCPUs (AMD EPYC, Intel Xeon).", "optB88-vdW single point on a slab, with a search for lower electronic states, 2 runs (84 to 96 atoms): 23 to 207 s each on 16 vCPUs (AMD EPYC, Intel Xeon).", "RPBE single point on a slab, with a search for lower electronic states, 2 runs (84 to 96 atoms): 21 to 224 s each on 16 vCPUs (AMD EPYC, Intel Xeon).", "rev-vdW-DF2 force constants of an adsorbate by finite differences in the DFT code, 2 runs (96 atoms): 1,536 to 2,473 s each on 16 vCPUs (Intel Xeon)."]}